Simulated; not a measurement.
{"formula": "ScTa2NbC4", "space_group": "P2/m", "property": "electric field gradients and quadrupole couplings", "method": {"name": "r²SCAN", "program": "dft", "known_error": "In our tests on 74 crystals, 83 quadrupole couplings of various elements lay typically 10% from the measured ones, and within 25% four times in five, though small ones can be far off."}, "notes": ["The gradients are for atoms at rest. Vzz is the tensor's principal value of largest size. A coupling is the size of eQVzz/h, for the isotope's tabulated quadrupole moment Q (Stone, IAEA, INDC(NDS)-0833, 2021). A site's number counts its element's sites in the structure's order.", "Spin–orbit coupling is left out, which can move the gradients at and beside Ta. In our tests it moved some heavy elements' by next to nothing, and Bi's in Bi₂Se₃ by over half."], "caution": "Some of these results are doubtful; see the notes after them.", "values": {"sites": {"Sc": {"Vzz_1e21_V_per_m2": 0.26, "asymmetry": 0.3, "isotope": "45Sc", "quadrupole_coupling_size_MHz": 1.36, "highest_NQR_line_MHz": 0.289}, "Ta1": {"Vzz_1e21_V_per_m2": -5.83, "asymmetry": 0.39, "isotope": "181Ta", "quadrupole_coupling_size_MHz": 447, "highest_NQR_line_MHz": 94.2}, "Ta2": {"Vzz_1e21_V_per_m2": -3.98, "asymmetry": 0.34, "isotope": "181Ta", "quadrupole_coupling_size_MHz": 305, "highest_NQR_line_MHz": 64.5}, "Nb": {"Vzz_1e21_V_per_m2": -2.55, "asymmetry": 0.3, "Vzz_axis": "at 31° to its shortest bond (to C)", "isotope": "93Nb", "quadrupole_coupling_size_MHz": 19.8, "highest_NQR_line_MHz": 3.27}, "C1": {"Vzz_1e21_V_per_m2": -0.07, "asymmetry": 0.62}, "C2": {"Vzz_1e21_V_per_m2": -0.04, "asymmetry": 0.32}}}, "structure": {"cell": {"a": 5.508, "b": 3.175, "c": 5.506, "beta": 109.22}, "sites": [["Sc", "1a", 0, 0, 0], ["Ta", "1e", 0.5, 0.5, 0], ["Ta", "1g", 0.5, 0, 0.5], ["Nb", "1f", 0, 0.5, 0.5], ["C", "2m", 0.2558, 0, 0.7491], ["C", "2n", 0.2602, 0.5, 0.2577]], "relaxed_in": "r²SCAN", "starting_structure": "a calculated one from the Alexandria database"}, "ground_state": {"method": "r²SCAN", "program": "dft", "energy_above_hull_meV_per_atom": 1, "magnetic_order": "none"}, "notes_on_the_results": {"notes": ["By Löwdin's projections, Nb's d orbitals hold 3.88 electrons, and dxy + dx²−y² − (dxz + dyz)/2 − dz² is −0.06, with z along the axis of Vzz. These counts move charge from anions to cations, so they compare only between sites with like neighbours, and to about 0.03 electron. A positive imbalance makes Vzz more positive, but uneven p orbitals, which aren't counted, often outweigh it.", "At Sc, Ta1, Ta2, C1 and C2, a coarser mesh of k-points may change the gradient by up to a quarter, or by 0.04 × 10²¹ V/m² where it is small."]}, "run_times": {"this_property": ["r²SCAN single point with electric field gradients, 2 runs (8 atoms): 11 s (1,920 k-points) and 20 s (4,290 k-points) on 16 vCPUs (AMD EPYC).", "r²SCAN single point (8 atoms, 960 k-points): 10 s on 16 vCPUs (AMD EPYC).", "Together these used 11 vCPU-minutes."]}}